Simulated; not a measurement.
{"formula": "Hf2RuPdSb2", "space_group": "I-42d", "property": "large polarons", "method": {"name": "r²SCAN, by Fröhlich's model and Feynman's solution of it, from the band masses, the Born charges and the vibrations at Γ", "program": "dft", "known_error": "In our tests on six simple semiconductors and halides, the electrons' coupling lay within 20% of the value that follows from measurements in five (listed by Devreese, arXiv:cond-mat/0004497) and was half of it in CuCl (whose measured phonon we took from memory), and holes, edges of d or f bands and compounds of Pb, Bi or Po weren't tested."}, "notes": ["Spin–orbit coupling is left out. Where an edge is made of the levels of Hf or Sb, other than s levels, it can change that carrier's mass severalfold, and the other values change with the mass.", "Masses are in electron masses, at the polar phonons' energy from each band edge, and α is the Fröhlich coupling. The model leaves out short-range forces, which can trap a carrier whatever its α.", "Here k is in the reciprocal vectors of the cell that is given."], "caution": "Some of these results are doubtful; see the notes after them.", "values": {"electron_frohlich_coupling": 0.342, "electron_polaron_binding_meV": 9.9, "electron_polaron_mass_m_e": 0.81, "hole_frohlich_coupling": 0.319, "hole_polaron_binding_meV": 9.2, "hole_polaron_mass_m_e": 0.58, "mean_longitudinal_polar_phonon_meV": 29}, "structure": {"cell": {"a": 6.305, "c": 12.571}, "sites": [["Hf", "8d", 0.244, 0.25, 0.125], ["Ru", "4a", 0, 0, 0], ["Pd", "4b", 0, 0, 0.5], ["Sb", "8d", 0.7554, 0.25, 0.125]], "relaxed_in": "r²SCAN", "starting_structure": "a calculated one from the Open Quantum Materials Database"}, "ground_state": {"method": "r²SCAN", "program": "dft", "energy_above_hull_meV_per_atom": 0, "magnetic_order": "none"}, "notes_on_the_results": {"notes": ["ε∞ is 16.09 and ε₀ is 22.7, and 1/ε∞ − 1/ε₀, as a mean over directions, is 0.0182. The longitudinal polar modes that screen most lie between 26 and 30 meV.", "Electrons, at a point near k = (0, 0, 0.78): the conductivity mass is 0.77, and α uses ⟨√m⟩² = 0.75. Summed over the polar modes, α is 0.34, and with a mean phonon of 29 meV the length √(ħ/2mω) is 13.3 Å. The polaron is bound by 9.9 meV, and its mass is 0.81.", "Holes, at Γ: the conductivity mass is 0.55, and α uses ⟨√m⟩² = 0.65, over 3 bands. Summed over the polar modes, α is 0.32, and with a mean phonon of 29 meV the length √(ħ/2mω) is 14.2 Å. The polaron is bound by 9.2 meV, and its mass is 0.58. By direction and band, the masses run from about 0.17 to 3.1 or more, so one mass stands for them only roughly.", "Each band within 0.12 eV of an edge is calculated out to 0.4 Å⁻¹ from it, and interpolated smoothly between the calculated directions. The conductivity mass is from the carriers' mean squared speed in those bands, by Boltzmann's weights. Their kT is set to two fifths of the phonons' energy, so that a parabolic band's current would be carried at that energy.", "For the coupling and the range of masses, a band is taken as a parabola in each direction, which understates α and the polaron's mass where it flattens further out. Where it doesn't reach the phonons' energy, the parabola is fitted where it comes nearest to that, and is rough. In the coupling, a split-off band counts by its Boltzmann factor at 300 K, or is left out if it's over 0.04 eV away and flat in some direction. A polaron's mass is the conductivity mass times the factor that Feynman's whole solution gives for the ellipsoid that best fits its band.", "With so narrow a calculated gap, ε∞ and a light band's mass can be far off, and the polarons' values with them.", "The remaining notes are on the crystal's structure and ground state.", "Without spin–orbit coupling, a narrow gap in r²SCAN of a compound of Sb, Te, Hg or Tl can be too wide as well as too narrow."]}, "run_times": {"this_property": ["r²SCAN DFPT Γ-point phonons, permittivity and Born charges with their ground state (12 atoms, 5×5×5 k-mesh, further k-points of its own for the field's response): 1.8 min on 16 vCPUs (AMD EPYC).", "r²SCAN single point with band energies, 4 runs (12 atoms, 5×5×5 k-mesh): from 15 s (bands at 1 k-point) to 41 s (bands at 49 k-points) on 4 vCPUs (AMD EPYC), summing to 1.9 min.", "Together these used 36 vCPU-minutes."]}}